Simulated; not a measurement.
{"formula": "Zr5Ga3", "space_group": "P6_3/mcm", "property": "surface energy and work function", "of": {"face": "(1 0 -1 1)", "terminations": ["Ga, with Zr at 0.11 Å beneath it as cut", "2 Zr, with Ga at 0.63 Å beneath it as cut"]}, "method": {"name": "r²SCAN on a slab", "program": "dft", "known_error": "In our r²SCAN tests on four faces of Fe and Ni, work functions were 0.25 to 1.0 eV too low, and Fe's mean surface energy matched measurement; other magnets' are untested."}, "notes": ["The slab was started in the crystal's magnetic order, and no other was tried at the face.", "The surface stress is rough: in our test on one face of a metal, it went from 0.8 to 1.9 N/m with the mesh and the thickness.", "The cut breaks 24.5 Zr–Zr (2.88 to 3.49 Å) and 23.2 Zr–Ga (2.77 to 3.13 Å) bonds per nm², for the two new faces together.", "The slab's two sides differ, so its energy and stress are their means, and any pair of numbers is in the order of the terminations.", "The slab is bare and stoichiometric. A learned potential (PET-OMat) chose its cut and starting positions, from which r²SCAN relaxed it, with its middle held. A reconstruction may have been missed, and no other thickness was tried."], "caution": "The crystal's structure or ground state is in some doubt; see the notes after the results.", "structure": {"cell": {"a": 8.091, "c": 5.768}, "sites": [["Zr", "4d", "1/3", "2/3", 0], ["Zr", "6g", 0.2429, 0, 0.25], ["Ga", "6g", 0.6079, 0, 0.25]], "relaxed_in": "r²SCAN", "starting_structure": "a calculated one from the Materials Project", "slab": {"atoms": 48, "thickness_A": 13.4, "surface_cell": {"a": 8.09, "b": 9.94, "gamma": 66.0}}}, "values": {"mean_surface_energy_J_per_m2": 1.88, "work_function_eV": [3.65, 3.44], "mean_tensile_surface_stress_averaged_over_directions_N_per_m": 1.2, "outer_atoms_move_out_from_slab_middle_A": [{"Ga": -0.4}, {"Zr": {"least": -0.56, "greatest": -0.4}}]}, "ground_state": {"method": "r²SCAN", "program": "dft", "energy_above_hull_meV_per_atom": 4, "magnetic_order": "ferromagnetic"}, "notes_on_the_results": {"notes": ["Another cut of this face gives 1.85 J/m².", "The remaining notes are on the crystal's structure and ground state.", "Learned potentials relaxed some other structures of this formula and put them higher, and DFT didn't calculate them, so one may still be lower.", "DFT often gives a metal weak moments that the real one lacks, so this one's may not be real."]}, "run_times": {"this_property": ["The learned potential PET-OMat, first guess at the structure, which DFT may not use (16 atoms): 9 s on 4 vCPUs (AMD EPYC).", "The learned potential PET-OMat, screening and relaxations of candidate slabs, 4 runs (at most 96 atoms): from 54 s (1 face) to 6.1 min (12 faces) on 16 vCPUs (AMD EPYC), summing to 9.8 min.", "r²SCAN relaxation in a fixed cell, 5 runs (spin-polarised, cell with vacuum): from 63 s (32 atoms, 25 k-points, 5 steps) to 7.7 min (48 atoms, 20 k-points, 6 steps) on 16 vCPUs (AMD EPYC), summing to 18 min.", "r²SCAN single point, 9 runs (spin-polarised): from 24 s (16 atoms, 588 k-points) to 14 min (48 atoms, 42 k-points, cell with vacuum) on 16 vCPUs (AMD EPYC), summing to 33 min.", "Together these used 16 vCPU-hours.", "These runs were for 5 cuts of its faces together."]}}